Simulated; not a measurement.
{"formula": "CsBiCuCl6", "space_group": "C2", "property": "effective masses", "method": {"name": "r²SCAN+rVV10 without spin–orbit coupling or phonons, as the bare bands' conductivity masses, averaged over each edge's carriers at 300 K", "program": "The DFT code and BoltzTraP2 26.3.1"}, "notes": ["A carrier's mass is the harmonic mean over directions.", "The distance to the next band is the least at one k-point, among the states within 0.1 eV of the edge.", "A density-of-states mass is that of one band with both spins which would hold as many carriers.", "Spin–orbit coupling on its heavy atoms can change the masses markedly.", "The moments are held in their order, which a real crystal may have lost at 300 K. Another order, even of nearly the same energy, can halve or double a heavy mass.", "Coordinates of k are in the reciprocal axes of the conventional cell.", "The remaining notes are on the crystal's structure and ground state.", "r²SCAN binds monovalent Cu in halides too weakly against divalent Cu and the metal, by 0.3 to 0.5 eV for each Cu atom in our tests against measurement. So it makes the real CuCl, CuBr and CuI unstable, and halides with less Cu too stable.", "Without a U, the gap in r²SCAN+rVV10 of a compound with moments on an open d shell can be several times too narrow.", "r²SCAN+rVV10 can choose the wrong magnetic order, or give one to a crystal that really has none."], "caution": "Some of these results are doubtful; see the notes after them.", "structure": {"cell": {"a": 7.058, "b": 11.02, "c": 7.665, "beta": 96.38}, "sites": [["Cs", "2a", 0, 0, 0], ["Bi", "2b", 0, 0.6447, 0.5], ["Cu", "2b", 0, 0.2945, 0.5], ["Cl", "4c", 0.1317, 0.4388, 0.689], ["Cl", "4c", 0.196, 0.7813, 0.7368], ["Cl", "4c", 0.173, 0.1483, 0.6623]], "relaxed_in": "r²SCAN+rVV10", "starting_structure": "a calculated one from the Alexandria database"}, "values": {"electron_mass_mₑ": 7.9, "electron_masses_by_direction_mₑ": {"at 10° from [101]": 4.6, "along b": 9.9, "at 6° from [10−1]": 16}, "electron_density_of_states_mass_mₑ": 5.0, "effective_density_of_conduction_states_at_300_K_per_cm3": 2.8e+20, "conduction_bottom_at": "zone-boundary point k = (0, 1, 0.5)", "distance_to_the_next_conduction_band_of_its_spin_eV": 2.94, "distance_to_the_conduction_bottom_of_the_other_spin_eV": 3.0, "hole_mass_mₑ": 11, "hole_masses_by_direction_mₑ": {"along b": 9.2, "at 12° from the normal to the bc plane": 9.3, "at 12° from c": 16}, "hole_density_of_states_mass_mₑ": 11, "effective_density_of_valence_states_at_300_K_per_cm3": 9.1e+20, "valence_top_at": "near k = (0.37, 0, −0.5)", "distance_to_the_next_valence_band_of_its_spin_eV": 0.0, "distance_to_the_valence_top_of_the_other_spin_eV": 0.01}, "ground_state": {"method": "r²SCAN+rVV10", "program": "dft", "energy_above_hull_meV_per_atom": 62, "magnetic_order": "ferromagnetic", "kind_of_order_is_decided_in_this_method": false}, "notes_on_the_results": {"notes": ["HSE06 puts the valence top at zone-boundary point k = (0, 1, 0), so the holes' masses may differ from these.", "The gap of these bands, 1.26 eV, is well under HSE06's, 2.53, but HSE06 can overstate the gaps of such compounds, so either may be the nearer.", "The remaining notes are on the crystal's structure and ground state.", "The magnetic order is undecided, since the lowest states are too close to rank with confidence.", "The gap depends on the order: in r²SCAN+rVV10 and on the same k-points, another state, with opposed spins and no net moment, has a gap that is 0.06 eV wider."], "on_the_method": {"known_error": "We have no test on magnets or on bands as narrow as its electrons' and holes', whose masses depend strongly on the functional, and whose real carriers often hop as small polarons."}}, "run_times": {"this_property": ["r²SCAN+rVV10 single point with band energies, 5 runs (9 atoms, 180 k-points, spin-polarised): from 27 s to 47 s (both of those: bands at 320 k-points) on 16 vCPUs, summing to 2.9 min.", "BoltzTraP2, band interpolation and Boltzmann transport (9 atoms, 6 bands, 323 irreducible k-points): 5 s on 4 vCPUs (AMD EPYC).", "Together these used 47 vCPU-minutes."]}}